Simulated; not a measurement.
{"material": "amorphous SiO₂/largely crystalline HfO₂ with an oxide layer of 75% Yb and 25% Sr", "family": "dipole layers between amorphous silica and largely crystalline hafnia", "design": {"dopant": "Yb", "codopant": "Sr", "share": 25}, "added_cations_1e14_per_cm2": {"Sr": 1.81, "Yb": 5.44}, "method": "Learned potentials made this structure. NEP89 quenched the two films, and PET-MAD relaxed them, and then, with every mass set to 25 u, melted the middle of the stack at 5000 K, held it at 3200 K for 4.5 ps, cooled it to 1400 K in 9 ps and then to 100 K, and relaxed it. r²SCAN in VASP at 420 eV (PAW, Γ point, dipole correction) then relaxed it for up to 12 steps, towards 0.12 eV/Å. Atoms tagged 0 stayed where the potentials put them, and those tagged 2 moved as one body. A threshold shift is the vacuum step of a blank, which is the same stack with a layer of HfO₂, less this stack's. The learned potential is poor for open 4f shells, so it melted Lu in place of Yb, and only the DFT relaxation tells the two apart. There Yb is trivalent, with its 4f electrons held in the core, so their levels are left out of the gap. Our DFT code has no PAW file of Eu, Gd or Yb with 4f in the core, so VASP calculated these cells. The undoped ones are our DFT code's.", "check_against_measurements": "This method missed its check: for six elements, differences between mean shifts were 0.32 V off, where 0.25 was allowed and predicting no change gives 0.44. That supports a large change's direction, and not its size. The other quantities are unchecked. Measured with Sr alone, in other stacks: the most negative of five caps of unknown dose (Kirsch et al., Applied Physics Letters, 2008), whose shifts were 0.25 to 0.6 V in size (Sivasubramani et al., VLSI Symposium 2007). No measured shift was compared for Yb.", "limits": "There is no silicon channel, gate metal or fixed charge, and the layer was put at the interface by hand. The potentials have no explicit long-range electrostatics. PET-MAD's energies favour large dipoles more than r²SCAN's do, so it probably exaggerates differences between layers. The slab's free faces can set its gap. The melt's height is fixed by an assumed volume for each oxide, which the added thickness mostly repeats.", "note": "This is one small glass. Its step scatters from glass to glass by 0.6 to 1.2 V, depending on the layer, so only the mean of many is a prediction. A state's shares are of its weight inside VASP's PAW spheres, and another division would give other shares.", "zero_of_the_shifts": "The blank only adds HfO₂ to HfO₂, which should shift nothing, yet its vacuum step lies 0.26 ± 0.05 V from that of the stack with no layer, for an unknown cause. So the zero of these shifts is unsure by about that much, and those from the blank were mostly more negative than the measured ones.", "threshold_shift_of_all_cells_V": {"mean": -0.468, "standard_error": 0.078, "cells": 127, "mean_from_the_stack_with_no_layer": -0.205}, "r2SCAN": {"vacuum_step_hafnia_less_silica_eV": 0.023, "slab_gap_eV": 4.184, "highest_filled_state_shares": {"O": 0.94, "Si": 0.0, "Hf": 0.06, "Yb": 0.0, "Sr": 0.0}, "lowest_empty_state_shares": {"O": 0.56, "Si": 0.33, "Hf": 0.0, "Yb": 0.07, "Sr": 0.04}, "threshold_shift_V": -1.3, "largest_force_left_eV_per_angstrom": 0.183, "dopants": {"Sr": {"effective_coordination_number": 6.3, "oxygen_bond_angstrom": 2.634, "share_of_its_oxygens_on_Si": 0.93, "share_of_its_oxygens_on_Hf": 0.13}, "Yb": {"effective_coordination_number": 5.61, "oxygen_bond_angstrom": 2.193, "share_of_its_oxygens_on_Si": 0.48, "share_of_its_oxygens_on_Hf": 0.52}}, "Si_O_Si_bridges": 40, "oxygens_on_one_Si": 16, "O_O_bonds": 0}, "structure_from_the_learned_potentials": {"cell_angstrom": [10.5, 10.5, 29.0], "elements": "O O O O O O Si O Si Si Si O O O O O Si Si Si O O O O O O Si Si Si O O O Si O O O O Si O O O O Si O O O O Si Si O O Si Si O O Si O O O O O Si Si Si Si O O O Si O O O Si O O Hf O O Hf Hf Hf O O O Hf O O O O Hf O O O Hf O O Hf O O O O Hf O Hf O O Hf O O O O O O Hf Hf Hf O Hf Hf O O O Hf Hf O Hf O O O Hf O Hf O O O O O O O O Hf Hf O O Hf Yb Sr O Yb Yb Yb Sr O O O Yb O Yb O O O O O O", "tags": "0100011001001011101011011001110111101000011011110111000011000001101010102222111211211221221221212221112212222111221111111222111212112121212222111111111111111111111", "positions_angstrom": [[2.609, 7.785, 8.204], [3.912, 4.475, 11.816], [5.663, 5.964, 8.421], [4.306, 8.141, 6.256], [8.296, 1.01, 6.093], [7.254, 3.492, 14.652], [7.174, 4.634, 13.469], [8.242, 5.737, 7.416], [5.286, 4.387, 8.355], [9.922, 1.066, 12.42], [10.488, 8.053, 6.37], [6.395, 3.799, 7.346], [1.498, 3.714, 12.938], [2.153, 3.563, 5.636], [5.471, 3.678, 9.804], [1.251, 9.734, 9.41], [1.1, 7.635, 12.126], [8.825, 5.439, 5.93], [1.279, 8.138, 9.068], [3.838, 4.085, 7.693], [1.669, 4.186, 10.387], [2.432, 8.107, 12.876], [0.274, 1.742, 5.926], [6.81, 4.307, 11.857], [2.201, 0.959, 15.442], [6.728, 1.001, 6.423], [0.624, 3.317, 6.17], [4.31, 1.186, 11.667], [7.674, 7.118, 9.683], [6.42, 9.149, 15.894], [6.477, 1.127, 8.051], [5.845, 0.062, 9.183], [9.731, 3.727, 9.969], [7.024, 9.764, 9.967], [5.428, 2.315, 12.106], [6.797, 8.0, 7.44], [0.668, 3.407, 9.304], [1.538, 8.068, 5.852], [9.853, 0.628, 8.12], [2.889, 5.972, 6.181], [6.051, 10.086, 5.999], [9.04, 8.977, 12.949], [1.227, 1.881, 9.357], [4.785, 4.361, 5.276], [0.79, 0.92, 13.233], [0.45, 6.348, 12.86], [2.509, 3.598, 11.697], [0.339, 0.546, 9.425], [9.567, 6.902, 5.632], [9.92, 0.7, 10.763], [4.953, 9.234, 16.525], [6.958, 8.212, 10.718], [9.976, 4.324, 5.6], [4.895, 9.647, 8.32], [7.15, 6.618, 8.233], [6.222, 2.207, 5.439], [0.026, 8.863, 12.28], [1.214, 7.353, 10.485], [7.487, 4.775, 5.167], [0.604, 3.731, 7.724], [3.409, 4.463, 6.159], [5.507, 8.925, 7.002], [6.265, 3.812, 5.725], [5.332, 3.797, 11.435], [4.908, 0.836, 10.201], [0.049, 7.833, 8.022], [9.34, 2.574, 12.461], [2.859, 7.511, 6.62], [5.52, 7.845, 11.203], [9.984, 9.557, 6.021], [4.098, 0.021, 12.691], [9.77, 0.587, 6.513], [8.867, 3.642, 21.819], [1.874, 8.893, 21.826], [7.118, 10.306, 22.304], [3.618, 1.247, 23.833], [4.124, 5.751, 16.067], [3.113, 1.505, 17.124], [1.928, 3.604, 19.436], [5.369, 2.394, 23.407], [8.576, 5.362, 13.252], [9.167, 4.909, 18.051], [3.623, 8.938, 23.784], [5.404, 0.246, 19.459], [3.663, 2.554, 18.937], [1.87, 6.171, 22.016], [7.12, 6.497, 23.828], [4.827, 0.149, 17.475], [7.119, 5.056, 22.303], [1.87, 3.643, 21.822], [3.853, 9.154, 15.337], [5.372, 3.64, 21.82], [3.619, 10.306, 22.308], [5.335, 5.555, 18.602], [8.869, 8.891, 21.822], [8.612, 3.311, 16.375], [0.121, 6.497, 23.831], [5.368, 0.919, 22.019], [7.12, 1.248, 23.829], [7.242, 4.659, 20.04], [5.366, 4.249, 15.684], [8.668, 2.389, 18.218], [8.868, 2.394, 23.404], [3.621, 3.689, 23.778], [7.756, 6.32, 16.147], [1.872, 7.642, 23.408], [1.87, 0.921, 22.018], [0.119, 1.249, 23.831], [3.621, 6.495, 23.829], [3.61, 10.154, 20.192], [1.893, 0.024, 18.111], [0.194, 4.961, 20.109], [0.119, 10.308, 22.307], [3.62, 5.056, 22.303], [8.894, 9.028, 19.67], [0.016, 7.794, 19.739], [5.282, 3.776, 19.71], [3.701, 6.398, 17.862], [2.193, 7.601, 18.556], [7.108, 9.998, 20.141], [4.185, 2.765, 15.914], [5.37, 7.643, 23.404], [1.87, 2.394, 23.406], [0.119, 8.939, 23.782], [7.306, 5.818, 18.038], [0.291, 2.434, 19.765], [10.113, 4.252, 15.409], [8.869, 0.918, 22.016], [9.13, 3.61, 19.714], [5.368, 8.891, 21.82], [1.795, 9.241, 19.628], [6.133, 2.004, 19.561], [5.37, 6.168, 22.014], [7.915, 7.61, 18.59], [7.117, 8.94, 23.779], [9.056, 8.343, 14.417], [7.12, 3.69, 23.781], [6.683, 3.94, 17.16], [0.116, 3.69, 23.778], [0.119, 5.058, 22.304], [8.87, 7.643, 23.408], [8.87, 6.17, 22.017], [0.065, 10.263, 20.157], [0.401, 6.377, 18.415], [0.858, 2.5, 14.915], [4.832, 7.627, 13.468], [1.473, 2.636, 17.408], [10.157, 4.523, 12.009], [2.483, 10.047, 13.92], [8.311, 8.511, 16.479], [7.881, 2.239, 10.391], [8.748, 0.079, 12.966], [9.679, 1.698, 15.921], [1.984, 5.133, 18.072], [9.749, 6.279, 14.901], [4.752, 8.096, 17.668], [10.435, 1.09, 18.042], [3.54, 4.765, 20.233], [5.802, 5.36, 13.927], [2.961, 2.07, 11.444], [9.129, 9.879, 17.884], [10.318, 7.198, 16.727], [7.969, 8.269, 11.988]]}, "structure_after_r2SCAN": {"cell_angstrom": [10.5, 10.5, 29.0], "elements": "O O O O O O Si O Si Si Si O O O O O Si Si Si O O O O O O Si Si Si O O O Si O O O O Si O O O O Si O O O O Si Si O O Si Si O O Si O O O O O Si Si Si Si O O O Si O O O Si O O Hf O O Hf Hf Hf O O O Hf O O O O Hf O O O Hf O O Hf O O O O Hf O Hf O O Hf O O O O O O Hf Hf Hf O Hf Hf O O O Hf Hf O Hf O O O Hf O Hf O O O O O O O O Hf Hf O O Hf Yb Sr O Yb Yb Yb Sr O O O Yb O Yb O O O O O O", "tags": "0100011001001011101011011001110111101000011011110111000011000001101010102222111211211221221221212221112212222111221111111222111212112121212222111111111111111111111", "positions_angstrom": [[2.609, 7.785, 8.204], [3.977, 4.58, 11.768], [5.663, 5.964, 8.421], [4.306, 8.141, 6.256], [8.296, 1.01, 6.093], [7.302, 3.837, 14.524], [7.213, 4.944, 13.329], [8.242, 5.737, 7.416], [5.286, 4.387, 8.355], [9.959, 1.253, 12.396], [10.488, 8.053, 6.37], [6.395, 3.799, 7.346], [1.551, 3.886, 12.812], [2.153, 3.563, 5.636], [5.495, 3.676, 9.786], [1.252, 9.762, 9.378], [1.134, 7.816, 12.068], [8.825, 5.439, 5.93], [1.285, 8.166, 9.055], [3.838, 4.085, 7.693], [1.82, 4.226, 10.26], [2.426, 8.398, 12.793], [0.274, 1.742, 5.926], [6.847, 4.468, 11.768], [2.696, 1.561, 15.029], [6.728, 1.001, 6.423], [0.624, 3.317, 6.17], [4.417, 1.272, 11.687], [7.686, 7.114, 9.676], [6.41, 9.402, 15.656], [6.477, 1.127, 8.051], [5.863, 0.062, 9.177], [9.827, 3.793, 9.971], [7.09, 9.768, 9.872], [5.53, 2.417, 12.092], [6.797, 8.0, 7.44], [0.745, 3.433, 9.294], [1.538, 8.068, 5.852], [9.853, 0.628, 8.12], [2.889, 5.972, 6.181], [6.051, 10.086, 5.999], [9.044, 9.166, 12.768], [1.307, 1.902, 9.291], [4.785, 4.361, 5.276], [0.797, 1.051, 13.233], [0.534, 6.532, 12.846], [2.597, 3.695, 11.62], [0.374, 0.599, 9.404], [9.567, 6.902, 5.632], [9.992, 0.876, 10.737], [5.005, 9.594, 16.41], [6.952, 8.253, 10.656], [9.976, 4.324, 5.6], [4.895, 9.647, 8.32], [7.15, 6.618, 8.233], [6.222, 2.207, 5.439], [-0.01, 8.996, 12.042], [1.254, 7.379, 10.461], [7.487, 4.775, 5.167], [0.604, 3.731, 7.724], [3.409, 4.463, 6.159], [5.507, 8.925, 7.002], [6.265, 3.812, 5.725], [5.387, 3.892, 11.412], [5.004, 0.875, 10.226], [0.049, 7.833, 8.022], [9.401, 2.764, 12.437], [2.859, 7.511, 6.62], [5.487, 7.946, 11.09], [9.984, 9.557, 6.021], [4.234, 0.097, 12.703], [9.77, 0.587, 6.513], [9.042, 4.161, 21.438], [2.049, 9.412, 21.445], [7.292, 10.825, 21.924], [3.792, 1.766, 23.452], [4.164, 6.454, 15.75], [3.322, 2.018, 16.843], [2.098, 4.132, 19.162], [5.544, 2.913, 23.026], [8.614, 5.653, 13.055], [9.374, 5.326, 17.769], [3.798, 9.457, 23.404], [5.562, 0.584, 19.157], [3.732, 3.053, 18.689], [2.045, 6.69, 21.636], [7.295, 7.016, 23.448], [4.976, 0.597, 17.186], [7.294, 5.575, 21.922], [2.045, 4.162, 21.441], [3.788, 9.42, 15.366], [5.547, 4.159, 21.439], [3.794, 10.825, 21.927], [5.474, 5.779, 17.882], [9.044, 9.41, 21.442], [8.7, 3.531, 16.102], [0.296, 7.016, 23.45], [5.543, 1.438, 21.638], [7.294, 1.767, 23.448], [7.369, 5.137, 19.703], [5.569, 4.952, 15.719], [8.856, 2.748, 18.001], [9.043, 2.913, 23.023], [3.796, 4.208, 23.398], [7.759, 6.656, 15.893], [2.046, 8.161, 23.028], [2.045, 1.44, 21.637], [0.294, 1.768, 23.45], [3.796, 7.014, 23.448], [3.739, 10.64, 19.844], [2.073, 0.473, 17.751], [0.363, 5.459, 19.792], [0.294, 10.826, 21.926], [3.795, 5.575, 21.922], [9.051, 9.465, 19.337], [0.193, 8.277, 19.443], [5.455, 4.18, 19.301], [3.791, 6.865, 17.602], [2.282, 8.076, 18.188], [7.325, 10.484, 19.802], [4.413, 3.476, 15.94], [5.545, 8.162, 23.024], [2.044, 2.912, 23.026], [0.294, 9.458, 23.401], [7.528, 6.18, 17.805], [0.504, 2.942, 19.435], [10.141, 4.519, 15.138], [9.044, 1.437, 21.636], [9.331, 4.042, 19.39], [5.543, 9.41, 21.439], [1.954, 9.712, 19.276], [6.182, 2.384, 19.187], [5.545, 6.687, 21.633], [8.081, 7.998, 18.343], [7.292, 9.458, 23.398], [9.134, 8.605, 14.253], [7.294, 4.209, 23.4], [6.988, 4.237, 17.03], [0.291, 4.209, 23.397], [0.294, 5.577, 21.923], [9.045, 8.162, 23.027], [9.045, 6.689, 21.636], [0.231, 10.75, 19.777], [0.535, 6.846, 18.134], [1.005, 2.836, 14.768], [4.853, 7.94, 13.445], [1.594, 3.019, 16.982], [10.205, 4.705, 11.963], [2.536, 10.309, 13.911], [8.364, 8.89, 16.238], [7.9, 2.322, 10.405], [8.724, 0.265, 12.798], [9.814, 1.947, 15.684], [2.099, 5.596, 17.745], [9.795, 6.553, 14.735], [4.898, 8.592, 17.703], [10.607, 1.484, 17.784], [3.774, 5.379, 19.804], [5.886, 5.732, 13.789], [3.056, 2.149, 11.456], [9.252, 10.287, 17.556], [10.363, 7.608, 16.466], [7.928, 8.388, 11.936]]}, "run_times": ["melt and quench of 2 cells with the learned potential PET-MAD, 64 runs (163 atoms): 2,283 to 5,986 s each on 4 vCPUs (AMD EPYC, Intel Xeon).", "r²SCAN relaxation in VASP, 127 runs (163 atoms): 1,312 to 5,011 s each on 16 vCPUs (AMD EPYC, Intel Xeon).", "HSE06 single point in VASP, 4 runs (163 atoms): 970 to 1,998 s each on 16 vCPUs (AMD EPYC)."]}